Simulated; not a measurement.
{"formula": "Cs3BeF5", "space_group": "I4/mcm", "property": "spin–orbit splittings at the band edges", "method": {"name": "r²SCAN with spin–orbit coupling", "program": "dft", "known_error": "In our tests on 11 semiconductors with no atom heavier than tellurium, r²SCAN's split-off energies were typically 5% under the measured ones (in Carrier and Wei, arXiv:cond-mat/0403409), while its gaps are usually too narrow, and its spin splittings have had only one test against measurement (Sakano et al., arXiv:1205.3005)."}, "notes": ["The bands, and so the gap, were made self-consistent with spin–orbit coupling, with no atom moved.", "The crystal has an inversion, which with time reversal keeps every level twofold, so no band's spins are split.", "The remaining notes are on the crystal's structure and ground state.", "The gap of a halide in r²SCAN is typically 25 to 35% too narrow, by our tests."], "structure": {"cell": {"a": 7.917, "c": 11.77}, "sites": [["Cs", "4a", 0, 0, 0.25], ["Cs", "8h", 0.1804, 0.6804, 0], ["Be", "4b", 0, 0.5, 0.25], ["F", "4c", 0, 0, 0], ["F", "16l", 0.1135, 0.6135, 0.3272]], "relaxed_in": "r²SCAN", "starting_structure": "a calculated one from the Alexandria database"}, "values": {"r²SCAN_gap_without_the_coupling_eV": 6.93, "r²SCAN_gap_with_the_coupling_eV": 6.91, "valence_top_at": "Γ", "conduction_bottom_at": "Γ", "valence_spin_splitting_meV": 0, "valence_spin_splitting_coefficient_α_eV_Å": 0, "conduction_spin_splitting_meV": 0, "conduction_spin_splitting_coefficient_α_eV_Å": 0}, "ground_state": {"method": "r²SCAN", "program": "dft", "energy_above_hull_meV_per_atom": 0, "magnetic_order": "none"}, "notes_on_the_results": {"notes": ["Without the coupling, the valence edge at Γ has three levels within 22 meV. With it, the second pair of levels there lies 14 meV lower than the first, and the third 32 meV lower. The closest fit to one threefold level has a split-off energy of 17 meV. That doesn't count as a value, since unrelated levels can fit so small an energy by chance.", "Without the coupling, the conduction edge isn't a threefold level that lies clear of the other bands, so it gets no split-off energy."]}, "run_times": {"this_property": ["r²SCAN+SOC single point with band energies (18 atoms, 3×3×3 k-mesh, with a search for the band edges over many further k-points): 9 s on 16 vCPUs (AMD EPYC)."]}}